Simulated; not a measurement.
{"formula": "Sc4V2O9", "space_group": "P-3c1", "property": "Bader charges", "method": {"name": "r²SCAN+U (U = 1 eV on V), with Bader's analysis of the density", "program": "our DFT code", "known_error": "In our tests on over 100 crystals, our DFT code's and VASP's mean charges of an element differed by 0.01 e in the median, and by about 0.3 e at most, in perchlorates, where our DFT code's match a calculation with all the electrons."}, "notes": ["A Bader charge is not an oxidation state: in a salt it's usually smaller, and in an alloy it also counts how the atoms share the space.", "Our own script averages the atoms' charges, and gives any maximum of the density on a bond between two like atoms of a non-metal or metalloid to those atoms.", "The remaining notes are on the crystal's structure and ground state.", "In our tests on oxides, the gap in r²SCAN with a U missed measured ones by 0.5 eV on average, and was about as often too wide as too narrow.", "r²SCAN+U can choose the wrong magnetic order, or give one to a crystal that really has none."], "values": {"mean_charges_e": {"Sc": 2.09, "V": 1.95, "O": -1.36}, "mean_basin_volumes_Å3": {"Sc": 8.4, "V": 8.2, "O": 13.1}}, "structure": {"cell": {"a": 5.242, "c": 14.108}, "sites": [["Sc", "4d", "1/3", "2/3", 0.0251], ["Sc", "4d", "1/3", "2/3", 0.3132], ["V", "4c", 0, 0, 0.1484], ["O", "6f", 0.2909, 0, 0.25], ["O", "12g", 0.0343, 0.3567, 0.9158]], "relaxed_in": "r²SCAN+U (U = 1 eV on V)", "starting_structure": "a calculated one from the Alexandria database"}, "ground_state": {"method": "r²SCAN+U", "program": "our DFT code", "energy_above_hull_meV_per_atom": 48, "magnetic_order": "antiferromagnetic"}, "run_times": {"this_property": ["Our DFT code, r²SCAN+U single point with Bader charges (60 atoms, 72 k-points, spin-polarised): 1.7 min on 16 vCPUs (AMD EPYC)."]}}